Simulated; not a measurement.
{"material": "amorphous SiO₂/largely crystalline HfO₂ with an oxide layer of 75% Sc and 25% Nb", "family": "dipole layers between amorphous silica and largely crystalline hafnia", "design": {"dopant": "Sc", "codopant": "Nb", "share": 25}, "added_cations_1e14_per_cm2": {"Nb": 1.81, "Sc": 5.44}, "method": "Learned potentials made this structure. NEP89 quenched the two films, and PET-MAD relaxed them, and then, with every mass set to 25 u, melted the middle of the stack at 5000 K, held it at 3200 K for 4.5 ps, cooled it to 1400 K in 9 ps and then to 100 K, and relaxed it. r²SCAN at 500 eV (PAW, Γ point, dipole correction) then relaxed it for up to 12 steps, towards 0.12 eV/Å. Atoms tagged 0 stayed where the potentials put them, and those tagged 2 moved as one body. The undoped stacks' and crystalline oxides' values were calculated beforehand in the DFT code, with the same PAW files. A threshold shift is the vacuum step of a blank, which is the same stack with a layer of HfO₂, less this stack's.", "check_against_measurements": "This method missed its check: for six elements, differences between mean shifts were 0.32 V off, where 0.25 was allowed and predicting no change gives 0.44. That supports a large change's direction, and not its size. The other quantities are unchecked. No measured shift was compared for Nb. Measured with Sc alone, in other stacks: −0.05 V for a whole film of its oxide, with fixed charge taken out (Adachi et al., ECS Transactions 11(4), 157, 2007).", "limits": "There is no silicon channel, gate metal or fixed charge, and the layer was put at the interface by hand. The potentials have no explicit long-range electrostatics. PET-MAD's energies favour large dipoles more than r²SCAN's do, so it probably exaggerates differences between layers. The slab's free faces can set its gap. The melt's height is fixed by an assumed volume for each oxide, which the added thickness mostly repeats.", "note": "This is one small glass. Its step scatters from glass to glass by 0.6 to 1.2 V, depending on the layer, so only the mean of many is a prediction. A state's shares are as the DFT code divides it among the atoms, and another division would give other shares.", "zero_of_the_shifts": "The blank only adds HfO₂ to HfO₂, which should shift nothing, yet its vacuum step lies 0.26 ± 0.05 V from that of the stack with no layer, for an unknown cause. So the zero of these shifts is unsure by about that much, and those from the blank were mostly more negative than the measured ones. This layer's mean shift is negative from the blank and positive from the stack with no layer, so the calculation doesn't show which way it moves a threshold.", "threshold_shift_of_all_cells_V": {"mean": -0.209, "standard_error": 0.058, "cells": 128, "mean_from_the_stack_with_no_layer": 0.055}, "r2SCAN": {"vacuum_step_hafnia_less_silica_eV": -0.83, "slab_gap_eV": 3.512, "highest_filled_state_shares": {"Si": 0.0, "O": 0.95, "Hf": 0.04, "Nb": 0.0, "Sc": 0.0}, "lowest_empty_state_shares": {"Si": 0.0, "O": 0.31, "Hf": 0.05, "Nb": 0.6, "Sc": 0.04}, "threshold_shift_V": -0.65, "largest_force_left_eV_per_angstrom": 0.069, "dopants": {"Nb": {"effective_coordination_number": 4.66, "oxygen_bond_angstrom": 1.93, "share_of_its_oxygens_on_Si": 0.18, "share_of_its_oxygens_on_Hf": 0.73}, "Sc": {"effective_coordination_number": 4.61, "oxygen_bond_angstrom": 2.08, "share_of_its_oxygens_on_Si": 0.44, "share_of_its_oxygens_on_Hf": 0.67}}, "Si_O_Si_bridges": 41, "oxygens_on_one_Si": 14, "O_O_bonds": 0}, "structure_from_the_learned_potentials": {"cell_angstrom": [10.5, 10.5, 29.0], "elements": "Si O Si O O O O O O Si O O Si O O O Si O O O Si O O O Si O O O O O Si O Si Si Si Si Si Si O O O O O Si Si O O O Si O O Si O Si Si O O Si O Si O O O O Si O O O O O Si O O Hf O O O O O O O O Hf Hf O Hf O O Hf O O O O O O O O O Hf Hf Hf Hf Hf Hf Hf O Hf O O O O O Hf Hf Hf Hf O O O Hf O O O Hf O O O Hf O O O O O Hf Hf O O O O Hf O Hf O O Nb O O O O Sc Sc O O O O Sc O Sc O O Nb O O O Sc Sc", "tags": "0010100110000100011111110000010100001110001101101101011001100100011011102112212211121121212121122212121112211112112122112222112222121221121212211111111111111111111111", "positions_angstrom": [[4.132, 8.754, 5.929], [2.688, 8.373, 5.228], [9.83, 9.694, 11.71], [7.721, 10.191, 6.291], [8.235, 9.409, 11.499], [3.812, 10.216, 6.537], [1.936, 1.716, 6.048], [4.687, 2.005, 10.206], [3.733, 8.726, 12.434], [5.612, 3.394, 6.641], [0.353, 2.418, 8.138], [10.269, 0.332, 6.644], [8.254, 7.881, 8.465], [9.742, 2.844, 10.287], [8.756, 3.938, 7.9], [3.432, 5.638, 8.348], [9.342, 2.672, 8.731], [1.939, 2.165, 10.538], [10.155, 5.754, 11.946], [7.116, 3.042, 10.471], [4.434, 7.619, 11.419], [4.856, 4.469, 10.613], [8.263, 4.428, 13.138], [1.408, 6.457, 10.098], [0.407, 1.832, 6.599], [3.043, 1.366, 8.317], [9.001, 9.326, 8.448], [4.945, 4.82, 6.218], [0.233, 7.231, 5.549], [8.637, 8.658, 15.669], [9.237, 6.753, 5.988], [3.634, 7.6, 9.996], [8.638, 3.799, 6.273], [2.546, 6.866, 8.973], [3.883, 5.871, 6.793], [1.753, 7.31, 6.075], [0.786, 6.872, 11.56], [8.942, 5.866, 13.076], [5.976, 8.053, 16.317], [9.83, 2.774, 5.772], [2.514, 5.866, 5.897], [5.71, 3.415, 8.246], [4.368, 0.837, 12.928], [3.4, 10.317, 12.183], [7.04, 8.724, 6.072], [2.873, 4.306, 12.611], [3.274, 10.453, 10.578], [8.46, 1.379, 8.253], [5.656, 3.266, 9.864], [0.125, 8.343, 11.377], [4.424, 7.41, 6.818], [7.498, 7.964, 11.322], [5.634, 8.903, 5.267], [4.413, 4.629, 12.185], [0.428, 1.873, 10.97], [9.16, 6.843, 7.61], [8.917, 5.226, 5.56], [3.243, 1.409, 9.887], [5.924, 8.206, 11.174], [3.354, 1.25, 6.749], [6.888, 8.104, 7.593], [8.028, 7.306, 9.936], [7.098, 3.296, 5.976], [4.581, 2.198, 6.237], [8.854, 0.055, 7.403], [10.397, 0.356, 10.718], [5.12, 10.487, 16.927], [1.863, 7.658, 7.694], [7.907, 7.029, 12.572], [4.572, 6.272, 12.306], [5.279, 9.433, 15.731], [8.114, 7.74, 5.325], [9.17, 1.543, 23.718], [5.82, 1.861, 13.865], [7.824, 4.966, 20.106], [6.361, 1.54, 23.768], [9.171, 5.045, 23.716], [8.103, 8.447, 20.014], [1.431, 3.292, 21.957], [3.927, 8.541, 23.719], [5.172, 2.192, 18.857], [0.283, 5.049, 16.52], [0.51, 9.908, 16.838], [10.466, 10.29, 23.345], [10.384, 5.058, 19.838], [3.705, 3.24, 19.569], [3.922, 1.548, 23.714], [7.626, 10.437, 18.087], [7.799, 1.542, 22.245], [0.004, 3.191, 18.193], [3.962, 6.791, 21.759], [2.185, 9.659, 17.772], [9.177, 8.543, 23.719], [6.28, 2.207, 15.735], [5.647, 5.374, 16.599], [3.918, 5.045, 23.72], [6.36, 5.041, 23.77], [3.956, 3.298, 21.759], [6.693, 5.233, 18.394], [5.216, 6.792, 23.345], [6.374, 1.468, 17.559], [2.55, 5.043, 22.243], [9.018, 3.403, 19.61], [9.8, 7.184, 19.659], [4.08, 6.759, 19.656], [6.682, 3.292, 21.956], [10.468, 6.792, 23.341], [2.617, 3.751, 17.956], [7.738, 3.38, 17.954], [8.301, 1.567, 20.115], [0.18, 0.494, 18.633], [9.208, 3.291, 21.762], [9.851, 7.026, 16.353], [0.721, 1.195, 14.113], [7.798, 5.042, 22.245], [1.9, 10.121, 19.603], [9.21, 10.29, 21.761], [1.112, 5.042, 23.766], [6.214, 10.136, 14.592], [9.097, 10.234, 19.588], [1.111, 1.541, 23.772], [6.368, 8.543, 23.771], [6.685, 10.291, 21.953], [5.211, 3.292, 23.343], [5.908, 7.179, 18.861], [1.73, 10.496, 15.308], [6.686, 6.793, 21.958], [5.218, 10.29, 23.343], [1.435, 10.292, 21.957], [3.961, 10.289, 21.762], [0.274, 8.85, 20.178], [9.211, 6.793, 21.759], [5.045, 4.857, 19.482], [2.554, 8.543, 22.245], [2.547, 1.542, 22.246], [2.582, 1.521, 20.102], [2.587, 5.177, 20.044], [1.437, 6.794, 21.951], [0.891, 8.132, 15.734], [10.462, 3.291, 23.345], [0.038, 2.285, 12.468], [7.803, 8.542, 22.246], [1.118, 8.54, 23.768], [2.964, 8.449, 20.128], [1.153, 4.883, 18.372], [3.376, 6.706, 17.728], [9.782, 1.024, 15.631], [7.638, 1.495, 13.225], [1.925, 10.416, 12.853], [1.741, 5.0, 13.989], [8.289, 10.227, 14.592], [9.612, 6.19, 14.504], [5.359, 3.657, 13.096], [1.662, 6.943, 12.942], [9.896, 10.152, 13.285], [10.032, 3.203, 16.269], [0.698, 6.762, 18.196], [8.346, 2.9, 12.0], [3.93, 8.592, 15.239], [9.596, 8.662, 17.933], [4.382, 6.658, 16.215], [0.945, 3.084, 14.839], [8.355, 6.477, 17.828], [3.176, 5.872, 15.055], [7.378, 8.368, 17.843], [2.159, 8.676, 14.249]]}, "structure_after_r2SCAN": {"cell_angstrom": [10.5, 10.5, 29.0], "elements": "Si O Si O O O O O O Si O O Si O O O Si O O O Si O O O Si O O O O O Si O Si Si Si Si Si Si O O O O O Si Si O O O Si O O Si O Si Si O O Si O Si O O O O Si O O O O O Si O O Hf O O O O O O O O Hf Hf O Hf O O Hf O O O O O O O O O Hf Hf Hf Hf Hf Hf Hf O Hf O O O O O Hf Hf Hf Hf O O O Hf O O O Hf O O O Hf O O O O O Hf Hf O O O O Hf O Hf O O Nb O O O O Sc Sc O O O O Sc O Sc O O Nb O O O Sc Sc", "tags": "0010100110000100011111110000010100001110001101101101011001100100011011102112212211121121212121122212121112211112112122112222112222121221121212211111111111111111111111", "positions_angstrom": [[4.132, 8.754, 5.929], [2.688, 8.373, 5.228], [9.817, 9.731, 11.702], [7.721, 10.191, 6.291], [8.226, 9.428, 11.483], [3.812, 10.216, 6.537], [1.936, 1.716, 6.048], [4.693, 2.03, 10.207], [3.714, 8.769, 12.406], [5.612, 3.394, 6.641], [0.353, 2.418, 8.138], [10.269, 0.332, 6.644], [8.254, 7.881, 8.465], [9.745, 2.879, 10.272], [8.756, 3.938, 7.9], [3.432, 5.638, 8.348], [9.342, 2.672, 8.731], [1.941, 2.194, 10.526], [10.094, 5.807, 11.872], [7.114, 3.119, 10.462], [4.42, 7.656, 11.402], [4.818, 4.504, 10.589], [8.292, 4.463, 13.191], [1.401, 6.466, 10.084], [0.407, 1.832, 6.599], [3.043, 1.366, 8.317], [9.001, 9.326, 8.448], [4.945, 4.82, 6.218], [0.233, 7.231, 5.549], [8.525, 8.678, 15.637], [9.237, 6.753, 5.988], [3.627, 7.624, 9.976], [8.638, 3.799, 6.273], [2.546, 6.866, 8.973], [3.883, 5.871, 6.793], [1.753, 7.31, 6.075], [0.753, 6.908, 11.524], [8.932, 5.915, 13.049], [5.956, 8.156, 16.256], [9.83, 2.774, 5.772], [2.514, 5.866, 5.897], [5.71, 3.415, 8.246], [4.333, 0.884, 12.897], [3.372, 10.361, 12.153], [7.04, 8.724, 6.072], [2.844, 4.346, 12.605], [3.273, 10.475, 10.547], [8.46, 1.379, 8.253], [5.643, 3.304, 9.866], [0.12, 8.391, 11.333], [4.424, 7.41, 6.818], [7.477, 7.991, 11.311], [5.634, 8.903, 5.267], [4.377, 4.668, 12.165], [0.429, 1.908, 10.956], [9.16, 6.843, 7.61], [8.917, 5.226, 5.56], [3.25, 1.439, 9.882], [5.906, 8.252, 11.157], [3.354, 1.25, 6.749], [6.888, 8.104, 7.593], [8.009, 7.31, 9.933], [7.098, 3.296, 5.976], [4.581, 2.198, 6.237], [8.854, 0.055, 7.403], [10.378, 0.399, 10.711], [5.172, 10.605, 16.871], [1.863, 7.658, 7.694], [7.851, 7.041, 12.56], [4.549, 6.31, 12.285], [5.259, 9.529, 15.678], [8.114, 7.74, 5.325], [9.299, 1.666, 23.606], [5.833, 1.894, 13.791], [7.925, 5.049, 19.982], [6.49, 1.664, 23.656], [9.3, 5.169, 23.604], [8.219, 8.572, 19.908], [1.56, 3.415, 21.845], [4.055, 8.665, 23.607], [5.317, 2.422, 18.711], [0.282, 5.157, 16.437], [0.662, 10.047, 16.803], [10.594, 10.413, 23.233], [10.502, 5.184, 19.725], [3.81, 3.393, 19.456], [4.05, 1.671, 23.602], [7.724, 10.558, 17.977], [7.927, 1.666, 22.133], [0.144, 3.287, 18.101], [4.091, 6.914, 21.648], [2.333, 9.766, 17.698], [9.306, 8.667, 23.607], [6.426, 2.261, 15.626], [5.702, 5.46, 16.51], [4.047, 5.169, 23.608], [6.489, 5.164, 23.658], [4.085, 3.422, 21.647], [6.786, 5.355, 18.288], [5.344, 6.915, 23.233], [6.461, 1.56, 17.448], [2.679, 5.167, 22.131], [9.149, 3.521, 19.501], [9.909, 7.314, 19.56], [4.19, 6.883, 19.553], [6.81, 3.416, 21.844], [10.597, 6.916, 23.229], [2.726, 3.913, 17.832], [7.97, 3.532, 17.741], [8.402, 1.698, 19.988], [0.321, 0.625, 18.586], [9.336, 3.414, 21.65], [9.89, 7.148, 16.269], [0.686, 1.301, 14.112], [7.927, 5.166, 22.133], [2.041, 10.25, 19.526], [9.339, 10.414, 21.649], [1.24, 5.166, 23.654], [6.194, 10.212, 14.525], [9.203, 10.352, 19.478], [1.24, 1.664, 23.66], [6.496, 8.667, 23.659], [6.813, 10.415, 21.841], [5.339, 3.416, 23.231], [6.012, 7.29, 18.749], [1.807, 10.668, 15.257], [6.815, 6.917, 21.846], [5.347, 10.414, 23.231], [1.563, 10.416, 21.845], [4.09, 10.412, 21.65], [0.396, 8.964, 20.064], [9.34, 6.917, 21.647], [5.16, 5.001, 19.403], [2.682, 8.667, 22.133], [2.676, 1.666, 22.134], [2.727, 1.662, 19.991], [2.697, 5.296, 19.946], [1.566, 6.917, 21.839], [0.873, 8.31, 15.623], [10.59, 3.414, 23.233], [0.03, 2.341, 12.443], [7.932, 8.666, 22.134], [1.247, 8.664, 23.656], [3.088, 8.572, 20.027], [1.246, 5.013, 18.241], [3.425, 6.783, 17.654], [9.762, 1.089, 15.596], [7.63, 1.53, 13.115], [1.894, 10.46, 12.809], [1.712, 5.074, 13.989], [8.272, 10.28, 14.575], [9.669, 6.311, 14.422], [5.345, 3.7, 13.056], [1.631, 6.981, 12.897], [9.886, 10.191, 13.274], [9.913, 3.335, 16.266], [0.776, 6.894, 18.061], [8.368, 2.973, 11.979], [3.906, 8.705, 15.198], [9.692, 8.823, 17.82], [4.419, 6.732, 16.132], [0.852, 3.191, 14.808], [8.443, 6.615, 17.752], [3.168, 5.971, 15.0], [7.459, 8.501, 17.704], [2.158, 8.761, 14.168]]}, "run_times": ["melt and quench of 2 cells with the learned potential PET-MAD, 64 runs (166 atoms): 2,977 to 4,756 s each on 4 vCPUs (AMD EPYC, Intel Xeon).", "r²SCAN relaxation, 128 runs (166 atoms): 106 to 1,069 s each on 16 vCPUs (AMD EPYC, Intel Xeon).", "HSE06 single point, 4 runs (166 atoms): 467 to 502 s each on 16 vCPUs (AMD EPYC)."]}